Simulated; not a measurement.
{"title": "A matched pair for the selective deposition of Mo: MoCl₅, with EtSH as the inhibitor, on W(110) and on Si₃N₄", "precursor": "MoCl₅ [molybdenum pentachloride]", "inhibitor": "EtSH [ethanethiol]", "co-reactant": "H₂ [hydrogen]", "series": ["Selective deposition: each precursor, after EtSH [ethanethiol], on two surfaces. The first is bare W(110), and the second is amorphous Si₃N₄ with 4.3 NH₂ and 4.3 NH per nm²", "Selective deposition: MoCl₅ [molybdenum pentachloride], after each inhibitor, on two surfaces. The first is bare W(110), and the second is amorphous Si₃N₄ with 4.3 NH₂ and 4.3 NH per nm²"], "method": "Plane-wave PAW DFT, on periodic slabs. Learned potentials quenched any glass and proposed the poses and paths, and r²SCAN+rVV10 refined the lowest, so it gives the structures, bond lengths and charges. The other functionals' energies are single points on those structures, with hybrids only where the slab has a gap. A lower pose or path may exist, and only a few sorts of first reaction were searched. On a layer those were up to three sorts at what is left of the surface, and one attack on the inhibitor.", "known_errors": "Such calculations failed our test of whether they predict a measured selectivity. A kinetic rule, which we fixed beforehand, turned their energies into a call of growth on one surface, on the other, or with no selectivity. It was right for 22 of 50 published cases (44%), where always saying “no selectivity” is right for 25. Of the 25 selective cases it got 6 and had 3 backwards, and it called 9 of the other 25 selective. Where all the functionals agreed it was right for 19 of 38. On 24 further cases it got 11, as does that same guess. This tests the slabs, the energies and that rule together, and says nothing of any one energy's accuracy. The simpler comparisons of rates that are given here weren't tested themselves, and neither they nor the methods' agreement should be read as a forecast of whether or where a film grows. Each surface is one small, ideal patch, which is taken to stay as it is. A rate is that of the most reactive site that was found, however scarce, so a face with few such sites can seem as reactive as one with many. Steps, grain boundaries, dirt, later reactions, the precursor's decomposition in the gas and the growth of nuclei are left out, so a ratio of first steps' rates isn't a film's selectivity. This method's transition states missed our check against measurements: r²SCAN+rVV10 put 18 of 19, mostly of small molecules on silicon and metals, lower against the gas than experiments do, and was off by 0.38 eV on average (76% of their mean size, or 3.7 decades in a rate at 250 °C), and rev-vdW-DF2 by 0.30 eV (59%). A second check judged r²SCAN+rVV10's mean errors by pass marks that we fixed beforehand. Its measurements are mostly of small molecules, and its desorptions mostly of weakly bound ones, near 200 K. The 55 free-energy barriers to desorption from metals were 22% off, mostly too high, which passes, but is no better than guessing one value for all (rev-vdW-DF2 was 30% off, mostly too low, and misses). Without Au and Ag r²SCAN+rVV10's error is 32%, which would miss. The 31 on bare oxides and graphite were 18% off, which passes (rev-vdW-DF2 was 29% off, and misses). The 20 prefactors of desorption were 1.5 decades off, mostly too high, which only just passes, but is no better than guessing one value for all. The 16 free-energy barriers to a first reaction on metals were 26% off, mostly too low, which misses (rev-vdW-DF2 was 26% off, mostly too low, and misses). The 14 free-energy barriers to a layer's decomposition on metals were 51% off, mostly too high, which misses, and is no better than guessing one value for all (rev-vdW-DF2 was 50% off, and misses). The worst was four times too high, in a perfect layer that left its fragments no free site, and 3 more layers gave no value. The 10 chances that a precursor reacts at a collision were 4.2 decades off, too high in 8, which misses, and is no better than guessing one value for all (rev-vdW-DF2 was 4.0 decades off, too high in 8, and misses). About half of those references are our estimates from the dose that saturates a face, whereas the calculation is for its best site. The 12 chances that H₂ or CH₄ reacts at a collision with a metal were 1.6 decades off, too high in 12, which passes (rev-vdW-DF2 was 1.0 decades off, too high in 10, and passes). The 43 full layers' densities were 27% off, which misses. On metals the outcome was right for 42 of 43 molecules that react on heating, and 18 of 27 that leave whole, which misses. Another 5 of its slowest cases hadn't ended. No rate was checked for a precursor of Mo, Ru or Hf, on a native oxide, or for any precursor on a layer. The Si₃N₄ slab isn't in its lowest form. The values here count from the slab as it was prepared, unless they say otherwise.", "definitions": "Energies are electronic ones, in eV, with no zero-point term. A binding energy, a top and a reaction energy count from the surface and the molecule apart, and are negative where they lie lower. A reaction's top is its highest saddle, or what stands in for one, and its products may lie higher still. Its barrier is that top above the whole molecule's bound state, as it's given. No barrier was searched between that state and the gas or a path's start, so the desorption barrier is taken as the binding's size. A reaction's values are those of the site where its path was followed, and its product may lie lower at another. A table of the fastest reaction's rates takes each method's own fastest at each temperature. But on a layer each reaction's way in from the gas was followed too, and gives the top where it's the harder step. A layer's loss counts from the intact layer, with any co-reactant apart. It's that of one of the better-held molecules, so a weaker one may go sooner, and the last ones later. A method that has no value for it is given r²SCAN+rVV10's in the fates. Those and the uptakes are a freshly dosed layer's, before any co-reactant. A star marks what is bound to the surface, and ·H a molecule or ligand that has taken up a hydrogen.", "rates": {"about": "Rates are by transition-state theory, from each named method's energies on r²SCAN+rVV10's structures, with a value for each temperature. The spread is the range of the methods' logarithms. rev-vdW-DF2 and optB88-vdW are close kin, so their agreement shows little. Gases are ideal, with their translation, rigid rotation, symmetry number and spin. Calculated vibrations are r²SCAN+rVV10's harmonic ones, of the whole molecule and of the surface's light atoms that it engages. A small imaginary one counts as real, and any under 50 cm⁻¹ is raised to that. Estimated vibrations come from a rule of ours, which turns a gas's rigid motions into soft vibrations and is fitted to calculated ones, so their prefactors are only typical ones. On 919 calculated states, most of them outside that fit, it misses the free energy's thermal part by 12% on average (about 13-fold in a rate at 280 °C), and by far more with bulky ligands, so it's shifted to match a like calculated state where there is one. Every site is taken to cover 0.2 nm², to match the calculated one, to ignore its neighbours and to trap each molecule that strikes it while it's empty. Desorption follows from that by detailed balance. “At once” marks a constant over kT/h, about 10¹³ s⁻¹, where this theory fails and no spread is given. A reaction's rate is how fast an unreacted site is converted for good, if that were its only reaction. A product can fall back until its by-product leaves, or until a further step uses it up, which is assumed to take a second. Only the time that a site spends unreacted is counted, so a rate can exceed that step's. A reaction with no barrier, whose product lies below the bound molecule, is taken straight from the gas, with no wait as that molecule, so its rate is an upper limit. A layer's group that leaves as a molecule counts as lost only once it's in the gas. An H atom that splits off an arriving molecule on a metal is assumed not to return. The rate includes the wait for a molecule, so it can't exceed the collisions, and methods that all reach that limit may still differ on the barrier. Tunnelling, other conformers and a weakly bound molecule's free gliding are left out, so the spread isn't the whole error. These are single steps on an ideal face, and not rates of growth.", "celsius": [250, 400, 550], "pressures_Pa": {"inhibitor": 100, "co-reactant": 100}}, "surfaces": {"W(110)": {"is": "bare W(110)", "work_function_eV": {"r²SCAN+rVV10": 4.99}}, "Si₃N₄": {"is": "amorphous Si₃N₄ with 4.3 NH₂ and 4.3 NH per nm²", "note": "This is one patch of 1.2 nm² of one glass, whose sites differ from each other and from other patches'. Its top has tetrahedra that share an edge, which may be unusually reactive.", "slab's_band_edges_from_the_vacuum_eV": {"r²SCAN+rVV10": {"highest_filled": -4.53, "lowest_empty": -0.76}, "HSE06-D3(BJ)": {"highest_filled": -5.15, "lowest_empty": -0.75}}}}, "precursor_on_the_clean_surfaces": {"W(110)": {"cell": "1.13 nm², 64 atoms before the gas, 3×3 k-points and 510 eV", "doubts": ["Some of these results are doubtful; see the notes after them."], "whole_molecule": {"held_by": "4 bonds between its Mo and the face's W and 6 bonds between its Cl and the face's W", "shortest_distances_Å": {"its Mo to the face's W": 2.74, "its Cl to the face's W": 2.42}, "its_most_stretched_bond": "Mo–Cl, by 18%", "bader_charge_of_the_bound_molecule_e": -1.73, "binding_energy_eV": {"r²SCAN+rVV10": -6.79, "rev-vdW-DF2": -6.19, "optB88-vdW": -6.05, "spread": "0.74 eV (11%)"}, "vibrations": "calculated", "desorption": {"log10_prefactor_per_second_at_400_C": 18.0, "log10_rate_constant_per_second": {"r²SCAN+rVV10": [-46.1, -31.8, -22.7], "rev-vdW-DF2": [-40.3, -27.3, -19.1], "optB88-vdW": [-39.0, -26.3, -18.2], "spread": [7.1, 5.5, 4.5]}}}, "fastest_reaction_by_r²SCAN+rVV10_at_400_C": {"equation": "MoCl₅ → MoCl₄* + Cl*", "doubts": ["Some of these results are doubtful; see the notes after them."], "sort": "scission of its Mo–Cl bond", "lengths_at_its_top_Å": {"Mo–Cl, parting": 2.69}, "bader_charge_of_the_gas's_atoms_at_its_end_e": -1.92, "vibrations": "calculated", "log10_prefactor_per_second_at_400_C": 12.5, "notes_on_the_results": {"doubts": ["By r²SCAN+rVV10 at 400 °C its product mostly falls back, so its rate rests on the assumed further step, and would be higher if that is quicker, as when its parts move apart on the metal or one of them desorbs."]}}, "notes_on_the_results": {"doubts": ["The search for poses also met a reacted state (MoCl₅ → MoCl₃* + Cl* + Cl*) at about -7.4 eV in r²SCAN+rVV10, below the bound molecule and every product on the surface that is given. No path to it is given, so the molecule may be held more firmly than these values and rates suggest."]}}, "Si₃N₄": {"cell": "1.16 nm², 105 atoms before the gas, 1×1 k-points and 510 eV", "doubts": ["Some of these results are doubtful; see the notes after them."], "whole_molecule": {"held_by": "1 bond between its Mo and the face's N and 2 hydrogen bonds between its Cl and the face's H", "shortest_distances_Å": {"its Mo to the face's N": 1.88, "its Cl to the face's H": 2.08}, "its_most_stretched_bond": "Mo–Cl, by 10%", "bader_charge_of_the_bound_molecule_e": -0.68, "binding_energy_eV": {"r²SCAN+rVV10": -2.49, "rev-vdW-DF2": -2.27, "optB88-vdW": -2.47, "HSE06-D3(BJ)": -2.83, "spread": "0.56 eV (22%)"}, "vibrations": "calculated", "desorption": {"log10_prefactor_per_second_at_400_C": 18.3, "log10_rate_constant_per_second": {"r²SCAN+rVV10": [-4.3, 0.8, 3.9], "rev-vdW-DF2": [-2.2, 5.2], "optB88-vdW": [-4.1, 0.9, 4.1], "HSE06-D3(BJ)": [-7.5, -1.8]}}}, "fastest_reaction_by_r²SCAN+rVV10_at_400_C": {"equation": "N–H* + MoCl₅ → N–MoCl₄* + HCl", "sort": "exchange of its Cl with the face's N–H", "lengths_at_its_top_Å": {"N–H, parting": 3.25, "Mo–Cl, parting": 3.53, "Mo–N, forming": 1.92}, "vibrations": "calculated", "log10_prefactor_per_second_at_400_C": 12.4, "notes_on_the_results": {"doubts": ["At its path's end the HCl has given its proton to another atom, so its desorption energy includes its forming again."]}}, "other_reactions": [{"equation": "MoCl₅ → MoCl₅*, with new covalent bonds", "notes_on_the_results": {"doubts": ["At 400 °C its product mostly falls back."]}}], "notes_on_the_results": {"doubts": ["One of the face's protons moved to, or well towards, another atom under the bound molecule. The binding includes that, and no barrier to it was searched for."]}}}, "inhibitor_on_the_clean_surfaces": {"W(110)": {"cell": "1.13 nm², 64 atoms before the gas, 3×3 k-points and 510 eV", "whole_molecule": {"held_by": "2 bonds between its S and the face's W", "shortest_distances_Å": {"its S to the face's W": 2.42}, "bader_charge_of_the_bound_molecule_e": -0.2, "binding_energy_eV": {"r²SCAN+rVV10": -2.02, "rev-vdW-DF2": -1.74, "optB88-vdW": -1.67, "spread": "0.35 eV (17%)"}, "vibrations": "calculated", "desorption": {"log10_prefactor_per_second_at_400_C": 17.2, "log10_rate_constant_per_second": {"r²SCAN+rVV10": [-1.1, 3.0, 5.6], "rev-vdW-DF2": [5.1, 7.3], "optB88-vdW": [2.3, 5.7, 7.7]}}}, "fastest_reaction_by_r²SCAN+rVV10_at_400_C": {"equation": "EtSH → SEt* + H*, by S–H scission", "doubts": ["Some of these results are doubtful; see the notes after them."], "sort": "scission of its S–H bond", "bader_charge_of_the_gas's_atoms_at_its_end_e": -1.07, "vibrations": "calculated", "notes_on_the_results": {"doubts": ["No barrier was found on the path to its product, so its rate is an upper limit."]}}, "log10_rate_of_the_fastest_reaction_per_site_per_second": {"r²SCAN+rVV10": [5.5, 5.4, 5.4], "rev-vdW-DF2": [5.5, 5.4, 5.4], "optB88-vdW": [5.5, 5.4, 5.4], "spread": [0.0, 0.0, 0.0]}, "other_reactions": [{"equation": "EtSH → C₂H₅S* + H*, by C–H scission", "r²SCAN+rVV10": {"top_eV": -1.36}}]}, "Si₃N₄": {"cell": "1.16 nm², 105 atoms before the gas, 1×1 k-points and 510 eV", "whole_molecule": {"held_by": "1 hydrogen bond between its H and the face's N and 1 hydrogen bond between its S and the face's H", "shortest_distances_Å": {"its H to the face's N": 2.01, "its S to the face's H": 2.49}, "bader_charge_of_the_bound_molecule_e": -0.04, "binding_energy_eV": {"r²SCAN+rVV10": -0.67, "rev-vdW-DF2": -0.62, "optB88-vdW": -0.74, "HSE06-D3(BJ)": -0.76, "ωB97M-V": -0.64, "spread": "0.14 eV (21%)"}, "vibrations": "calculated", "desorption": {"log10_prefactor_per_second_at_400_C": 16.3, "log10_rate_constant_per_second": {"r²SCAN+rVV10": [11.1, 12.2, 13.0], "rev-vdW-DF2": [11.5, 12.6, 13.2], "optB88-vdW": [10.3, 11.7, 12.5], "HSE06-D3(BJ)": [10.1, 11.5, 12.4], "ωB97M-V": [11.3, 12.4, 13.1], "spread": [1.1, 0.8]}}}, "fastest_reaction_by_r²SCAN+rVV10_at_400_C": {"equation": "NH₂* + EtSH → SEt* + NH₃", "sort": "condensation of its S–H with the face's N–H group", "lengths_at_its_top_Å": {"S–H, parting": 2.35, "H–N, forming": 1.03, "Si–S, forming": 2.82}, "barrier_eV": {"r²SCAN+rVV10": 1.1, "rev-vdW-DF2": 1.01, "optB88-vdW": 1.07, "HSE06-D3(BJ)": 1.07, "ωB97M-V": 1.12, "spread": "0.11 eV (10%)"}, "top_eV": {"r²SCAN+rVV10": 0.43, "rev-vdW-DF2": 0.39, "optB88-vdW": 0.33, "HSE06-D3(BJ)": 0.31, "ωB97M-V": 0.48, "spread": "0.17 eV (40%)"}, "desorption_barrier_of_the_by_product_eV": {"r²SCAN+rVV10": 0.52, "rev-vdW-DF2": 0.49, "optB88-vdW": 0.54, "HSE06-D3(BJ)": 0.54, "ωB97M-V": 0.52, "spread": "0.05 eV (10%)"}, "vibrations": "calculated", "log10_prefactor_per_second_at_400_C": 11.7}, "log10_rate_of_the_fastest_reaction_per_site_per_second": {"r²SCAN+rVV10": [-5.0, -3.8, -3.0], "rev-vdW-DF2": [-4.6, -3.5, -2.7], "optB88-vdW": [-4.1, -3.0], "HSE06-D3(BJ)": [-3.8, -2.9, -2.2], "ωB97M-V": [-5.5, -4.1]}, "other_reactions": [{"equation": "EtSH → SEt* + H*, by S–H scission, opening one of the face's Si–N bonds", "r²SCAN+rVV10": {"top_eV": 0.07}, "notes_on_the_results": {"doubts": ["At 400 °C its product mostly falls back."]}}]}}, "inhibitor_layers": {"W(110)": {"form": "a layer of C₂H₅S from EtSH, held by S–W bonds (EtSH → C₂H₅S* + ½ H₂)", "height_Å": 5.5, "bonds_to_the_face": {"S–W": {"for_each_molecule": 2.7, "mean_Å": 2.49}}, "share_of_the_face_hidden_from_above": 0.99, "widest_opening_from_above_Å": 0.3, "energy_of_adding_the_first_eV": {"r²SCAN+rVV10": -2.71, "rev-vdW-DF2": -2.48, "optB88-vdW": -2.44, "spread": "0.27 eV (10%)"}, "loss_by_heat": {"equation": "C₂H₅S* → C₂H₅* + S*", "doubts": ["Some of these results are doubtful; see the notes after them."], "top_eV": {"r²SCAN+rVV10": 0.48, "rev-vdW-DF2": 0.55, "optB88-vdW": 0.65, "spread": "0.17 eV (35%)"}, "reaction_energy_eV": {"rev-vdW-DF2": -0.27, "optB88-vdW": -0.22}, "vibrations": "calculated and estimated", "log10_rate_of_crossing_its_top_per_molecule_per_second": {"r²SCAN+rVV10": [8.7, 9.6, 10.3], "rev-vdW-DF2": [8.0, 9.1], "optB88-vdW": [7.1, 8.4, 9.3]}, "notes_on_the_results": {"doubts": ["By r²SCAN+rVV10 at 400 °C its product mostly falls back, so its rate of crossing is an upper limit on its decomposing by this path.", "In C₂H₅S* → C₂H₅* + S* nothing was followed to the gas. Its products lie where the path ended, which may be far above their lowest places. So the molecule may decompose nearly as fast as it crosses that top.", "The layer is crowded, in that its weakest molecule gains 0.4 eV less than a lone one in r²SCAN+rVV10. Any one molecule's loss can relieve that, so a fast loss may only thin the layer."]}}}, "Si₃N₄": {"form": "a layer of C₂H₅S from EtSH, held by S–Si bonds, in place of some of the face's NH₂ (EtSH + NH₂* → C₂H₅S* + NH₃)", "molecules_in_the_cell": 4, "molecules_per_nm2": 3.4, "height_Å": 2.5, "bonds_to_the_face": {"S–Si": {"for_each_molecule": 1.0, "mean_Å": 2.16}}, "share_of_the_face_hidden_from_above": 0.76, "widest_opening_from_above_Å": 2.5, "widest_opening_with_one_missing_Å": 4.9, "face's_protons_left_in_the_cell": {"N–H": 7}, "energy_of_adding_the_first_eV": {"r²SCAN+rVV10": -0.31, "rev-vdW-DF2": -0.34, "optB88-vdW": -0.4, "HSE06-D3(BJ)": -0.48, "ωB97M-V": -0.33, "spread": "0.17 eV (55%)"}, "notes_on_the_results": {"doubts": ["By r²SCAN+rVV10 this form wouldn't be taken up in 100 s at 100 Pa and then stay for a second, between 100 and 300 °C, so the layer may not form."]}}}, "precursor_on_a_full_layer": {"W(110)": {"note": "These take the layer as given, though r²SCAN+rVV10 doesn't show it to stay at 250 or 400 or 550 °C.", "doubts": ["Some of these results are doubtful; see the notes after them."], "not_searched": ["The products of scission of its Mo–Cl bond didn't keep their bonds as DFT relaxed them."], "whole_molecule": {"held_by": "the charge that it has traded with the surface, with no bond or hydrogen bond, going by distances", "shortest_distances_Å": {"its Cl to an inhibitor's H": 2.72}, "height_of_its_Mo_above_the_undisturbed_layer's_highest_heavy_atom_Å": 2.6, "bader_charge_of_the_bound_molecule_e": -0.88, "binding_energy_eV": {"r²SCAN+rVV10": -2.01, "rev-vdW-DF2": -1.39, "optB88-vdW": -1.57, "spread": "0.62 eV (31%)"}, "vibrations": "estimated", "desorption": {"log10_prefactor_per_second_at_400_C": 16.8, "log10_rate_constant_per_second": {"r²SCAN+rVV10": [-1.1, 2.9, 5.4], "rev-vdW-DF2": [4.9, 7.6, 9.2], "optB88-vdW": [3.1, 6.2, 8.1], "spread": [6.0, 4.7, 3.8]}}}, "fastest_reaction_by_r²SCAN+rVV10_at_400_C": {"equation": "[C₂H₅S]* + MoCl₅ → Cl* + [C₂H₅S]MoCl₄, where the inhibitor's group is in square brackets", "sort": "an attack at the S that anchors the inhibitor, with a ligand going to the face's W", "lengths_at_its_top_Å": {"Mo–Cl, parting": 2.97, "Mo–S, forming": 2.62}, "barrier_eV": {"r²SCAN+rVV10": 1.82, "rev-vdW-DF2": 2.2, "optB88-vdW": 2.31, "spread": "0.49 eV (27%)"}, "top_eV": {"r²SCAN+rVV10": -0.19, "rev-vdW-DF2": 0.81, "optB88-vdW": 0.74, "spread": "1.00 eV (526%)"}, "vibrations": "estimated", "log10_prefactor_per_second_at_400_C": 11.4}, "note_on_the_rates": "They take the molecule to wait as the bound ion, whose coverage isn't known. An empty site's rate, which is an upper limit, has a log10 of -2.4 at 400 °C in r²SCAN+rVV10.", "notes_on_the_results": {"doubts": ["The bound precursor is partly or wholly an ion, with no bond to the face or the layer. Such ions repel, so this binding holds only for about one to a cell, and doesn't show that they would fill the sites. No hybrid checked that transfer of charge, which semilocal functionals tend to overstate."]}}, "Si₃N₄": "It wasn't calculated, since this layer isn't shown to stay at any of these temperatures, by any of the methods."}, "precursor_on_a_layer_with_one_molecule_missing": {"W(110)": {"note": "These take the layer as given, though r²SCAN+rVV10 doesn't show it to stay at 250 or 400 or 550 °C.", "doubts": ["Some of these results are doubtful; see the notes after them."], "whole_molecule": {"held_by": "bonding of its Mo to the face's W and bonding of its Cl to the face's W", "shortest_distances_Å": {"its Mo to the face's W": 2.68, "its Cl to the face's W": 2.44}, "bader_charge_of_the_bound_molecule_e": -1.94, "binding_energy_eV": {"r²SCAN+rVV10": -4.37, "rev-vdW-DF2": -3.82, "optB88-vdW": -3.69, "spread": "0.68 eV (16%)"}, "vibrations": "estimated", "desorption": {"log10_prefactor_per_second_at_400_C": 18.7, "log10_rate_constant_per_second": {"r²SCAN+rVV10": [-22.6, -13.4, -7.6], "rev-vdW-DF2": [-17.4, -9.3, -4.2], "optB88-vdW": [-16.2, -8.4, -3.5], "spread": [6.4, 5.0, 4.1]}}}, "reactions": "No further reaction was searched, since in the learned potential the precursor reacts freely with the face itself. The products of scission of its Mo–Cl bond didn't keep their bonds as DFT relaxed them.", "notes_on_the_results": {"doubts": ["The search moved inhibitors by up to 2.5 Å across the face, and the energies include that. No barrier to those moves was calculated, so the layer may block more than this shows."]}}, "Si₃N₄": "It wasn't calculated, since this layer isn't shown to stay at any of these temperatures, by any of the methods."}, "comparison": {"about": "These are calculated steps on ideal slabs, and no forecast of whether or where a film grows, even where the methods agree. A rule that we built on such steps called 22 of 50 published cases of selective deposition rightly (44%), where always saying “no selectivity” gets 25. What follows comes from the same states as the rates above. The precursor's uptake is how often an empty site gains it for at least a second. Where the bound molecule stays that long, every collision is assumed to count, less any that a calculated saddle before that state turns back. Otherwise it's the collisions times the chance of its likeliest reaction that leaves its central atom there. It has a range where a product can fall back or carry that atom off, or where the whole molecule, if it ignored its neighbours, would fill most sites but leaves within a second, as the further step that uses that state up takes a second or no time. Where r²SCAN+rVV10 has a by-product leave within that second, its calculated exit is the further step, and gives no range. By our own criterion the inhibitor stays where a lone molecule takes the layer's form within 100 s at 100 Pa, and then can't return to the gas within a second. A form that loses an H to a metal, or an acidic one to a bare metallic nitride's N or a metal's adsorbed O (whose hop to the metal is assumed), stays instead unless it's over 0.2 eV uphill in free energy, with that H adsorbed or gone as H₂ at 0.1 Pa, and always where we lack the H's energy. The layer is then taken to be complete, unless heat removes one of its molecules, or takes one over the top of a scission on a metal (other than a β hydrogen's), within a second, which may only thin it, and the precursor then has no rate. Nor has it where a form that wouldn't last crosses such a top, or loses one of two fragments other than H, sooner than it returns to the gas. Otherwise, where no form stays the surface is taken to be clean, though a few molecules may still break there, and where only another form does, whose layer wasn't calculated, the precursor has no rate. A layer is full by our own cut-off on what a further molecule gains, and a missing molecule's site is as it was before the inhibitor came. Further bonds, cross-links and reactions of a molecule's leftover ligands are left out, and only a few sorts of loss were searched. A form that has given off a by-product is assumed not to return, though on a hydroxylated oxide it might, by taking a neighbouring OH's proton.", "the_inhibitor's_fate": {"W(110)": {"r²SCAN+rVV10": ["thins or decomposes", "thins or decomposes", "thins or decomposes"], "rev-vdW-DF2": ["thins or decomposes", "thins or decomposes", "thins or decomposes"], "optB88-vdW": ["thins or decomposes", "thins or decomposes", "thins or decomposes"]}, "Si₃N₄": {"r²SCAN+rVV10": ["reacts too slowly to stay", "reacts too slowly to stay", "reacts too slowly to stay"], "rev-vdW-DF2": ["reacts too slowly to stay", "reacts too slowly to stay", "reacts too slowly to stay"], "optB88-vdW": ["reacts too slowly to stay", "reacts too slowly to stay", "reacts too slowly to stay"], "HSE06-D3(BJ)": ["reacts too slowly to stay", "reacts too slowly to stay", "reacts too slowly to stay"], "ωB97M-V": ["reacts too slowly to stay", "reacts too slowly to stay", "reacts too slowly to stay"]}}, "log10_of_the_precursor's_uptake_on_W(110)_over_that_on_Si₃N₄": {"without the inhibitor": {"r²SCAN+rVV10": [0.0, 0.1, 0.5], "rev-vdW-DF2": [0.0, 0.5, "0.4 to 1.4"], "optB88-vdW": [0.0, 0.0]}}, "at_400_C": {"the inhibitor": "By r²SCAN+rVV10, on W(110) the inhibitor thins or decomposes, and on Si₃N₄ it reacts too slowly to stay. On W(110) heat breaks up a better-held molecule of the layer in very roughly 10^-10 s (C₂H₅S* → C₂H₅* + S*, -0.4 eV), though its fragments may rejoin. What that leaves can differ from the calculated gap. On Si₃N₄ the inhibitor would react in about 10^3.8 s, so a longer dose or a slightly lower barrier would leave some of it.", "without the inhibitor": "By r²SCAN+rVV10, on W(110) the precursor binds by 6.8 eV and stays, and is assumed to be taken up at every collision, which is an upper limit, as any barrier on its way in is left out. On Si₃N₄ the precursor is taken up by reacting (N–H* + MoCl₅ → N–MoCl₄* + HCl), at about 10^4 s⁻¹. On Si₃N₄ that uptake is an empty site's, but most sites hold the whole molecule, and so react at about 10^2 s⁻¹. Its calculated uptake is within tenfold on the two by all 3 methods. It's over 1 s⁻¹ on both by all 3 methods."}}}